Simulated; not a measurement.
{"formula": "BaSb2O6", "space_group": "Fddd", "property": "orbital make-up of the electronic states", "method": {"name": "r²SCAN, with Löwdin's projections of the states", "program": "our DFT code", "known_error": "In our tests on 61 crystals, our DFT code and VASP agreed within 0.05 eV on a centre and 1 point on a share nine times in ten, but another choice of orbitals often changes a share by 10 to 60% of itself, and typically moves a centre by 0.1 eV, or by 0.3 for an early metal's d and 0.7 for a metal's p."}, "notes": ["Our DFT code projects the states on free atoms' orbitals, made orthogonal by Löwdin's method, and our own script averages over energy, so counts and shares are approximate.", "A shell's centre is the mean energy of the middle 80% of its filled states, over all its element's atoms, and its marks are the means around their 10% and 90% points. Its count includes its share of the bonds, so a formally empty shell has one too.", "What a shell has below the lowest energy that is counted, as in the 2s bands of N, O and F, is left out, so its count can be short.", "Energies are from the valence-band top, and states are counted down to −12 eV, or −17 for Ba 5p and Sb 5s. A shell may have gaps between its marks, so its centre is a mean and needn't be a level. Weight in a distant band can pull a mark far out, and the centre too.", "The shares of the highest filled and the lowest empty state are means over any states that are degenerate with them. Those within 0.3 eV can differ, since a flatter band nearby can outweigh that state.", "The empty d shell of Ba is projected on for the shares, and not for the counts.", "The d shell of Ba is wide enough to take in part of the neighbours' states, so its weight in the filled states can be too high.", "These states are calculated without spin–orbit coupling, which would split Ba 5p and Sb 5p.", "The remaining notes are on the crystal's structure and ground state.", "The gap in r²SCAN is typically 20 to 30% too narrow, by our tests."], "caution": "Some of these results are doubtful; see the notes after them.", "values": {"filled_shells": {"Ba 5p": {"electrons_per_atom": 5.9, "centre_eV": -9.55, "lower_mark_eV": -9.7, "upper_mark_eV": -8.0}, "Sb 5s": {"electrons_per_atom": 0.7, "centre_eV": -7.5, "lower_mark_eV": -9.0, "upper_mark_eV": -5.8}, "Sb 5p": {"electrons_per_atom": 1.1, "centre_eV": -4.0, "lower_mark_eV": -5.0, "upper_mark_eV": -2.6}, "O 2p": {"electrons_per_atom": 5.1, "centre_eV": -1.89, "lower_mark_eV": -5.3, "upper_mark_eV": -0.3}}, "shares_within_0.3_eV_of_the_valence_band_top_percent": {"O 2p": 96, "Ba 5d": 1, "the rest": 3}, "shares_within_0.3_eV_of_the_conduction_band_bottom_percent": {"Sb 5s": 28, "O 2p": 27, "the rest": 44}, "shares_of_the_highest_filled_state_percent": {"O 2p": 97, "the rest": 2}, "shares_of_the_lowest_empty_state_percent": {"Sb 5s": 27, "O 2p": 24, "the rest": 48}}, "structure": {"origin_choice": 2, "cell": {"a": 7.673, "b": 7.904, "c": 18.361}, "sites": [["Ba", "8a", 0.125, 0.125, 0.125], ["Sb", "16g", 0.125, 0.125, 0.5399], ["O", "16e", 0.4635, 0.125, 0.125], ["O", "32h", 0.0871, 0.3761, 0.0252]], "relaxed_in": "r²SCAN", "starting_structure": "a guess, made by putting other elements into another crystal's structure, and relaxing or resizing it with learned potentials"}, "ground_state": {"method": "r²SCAN", "program": "our DFT code", "energy_above_hull_meV_per_atom": 51, "magnetic_order": "none"}, "notes_on_the_results": {"notes": ["The highest energy at which Ba 5p holds most of the states is −9.39 eV, and the next band begins 0.25 eV above that.", "The rest of the states lies in shells that aren't named, such as most elements' outer s, or in no orbital, as between the atoms. At the conduction-band bottom it is so large that the named shells are a poor description. Most metals' empty p shells aren't projected on, so their neighbours' counts and shares take in part of that weight.", "The remaining notes are on the crystal's structure and ground state.", "The crystal lies 51 meV per atom above another structure of this formula, a measured one (COD 2009658) in space group P-31m."]}, "run_times": {"this_property": ["Our DFT code, r²SCAN single point with density of states, 2 runs (18 atoms, 5×5×5 k-mesh, 11×11×11 k-mesh for the density of states): 22 to 51 s each on 16 vCPUs.", "Of these, the runs added for the analysis of the shells (methods run: r²SCAN) used 5.9 vCPU-minutes.", "Of these, the runs added for the analysis of the band edges (methods run: r²SCAN) used 14 vCPU-minutes.", "A calculation may also rest on runs that weren't added for it."]}}